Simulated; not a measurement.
{"formula": "Cu3NbO4", "space_group": "I-42m", "property": "phonon spectrum", "method": {"name": "harmonic phonons by finite displacements in r²SCAN", "program": "Our DFT code for the forces and phonopy 4.13 for the interpolation, with our own scripts for the force constants and sums", "known_error": "In our tests of r²SCAN, 11 of 136 crystals with a measured structure had an imaginary mode, and in 7 crystals whose lowest mode was at 20i to 73i cm⁻¹, VASP's lay within 9 cm⁻¹ of it."}, "notes": ["The force constants are from frozen waves at 4 distinct wavevectors, on a superlattice that is at least 9 Å across.", "The electrons are smeared by 0.15 eV, which weakens any anomaly that comes from the Fermi surface.", "The zone's boundary is listed only where a wave doubles the cell.", "In a metal an imaginary mode can depend on the functional: in our test on a compound without moments, one of about 70i cm⁻¹ in r²SCAN was a real 75 in PBEsol.", "The k-points can move a metal's low modes far: in our tests a denser mesh raised one by half in one metal, and made a large imaginary one real in another.", "The dispersion's lines are in the reciprocal axes of the conventional cell, and run from Γ up to the wave that doubles the primitive cell. A point with * is interpolated, which is least sure for the lowest branches, and can make a real mode imaginary. On a superlattice under 10 Å across, a low mode with * can be off by half or more, as one was in our test of HfVGe. A mode with * that lies below the lowest calculated one may be the interpolation's own error.", "A negative frequency is an imaginary one.", "Wavevectors q are in the reciprocal axes of the conventional cell.", "The remaining notes are on the crystal's structure and ground state.", "r²SCAN binds monovalent Cu in oxides too weakly against divalent Cu and the metal, by about 0.1 eV for each Cu atom in our test against measurement. So it makes Cu₂O unstable against CuO and Cu, though the real one is stable.", "r²SCAN puts Cu's and Ag's filled d levels too high, so such a compound's gap is typically 0.8 to 1.5 eV too narrow, and can close."], "caution": "Some of these results are doubtful; see the notes after them.", "values": {"has_imaginary_modes": true, "most_imaginary_frequency_cm-1": -78, "most_imaginary_at": "q = (1/2, 0, 1/2)", "highest_frequency_cm-1": 703, "optical_frequencies_at_gamma_cm-1": [-78, -78, -55, -50, -37, -37, 130, 130, 135, 256, 297, 297, 323, 323, 374, 378, 383, 630, 631, 631, 698], "frequencies_at_zone_boundary_cm-1": {"q = (1/2, 0, 1/2)": [-78, -74, -57, -56, -42, 37, 54, 71, 111, 140, 142, 152, 228, 292, 323, 327, 340, 350, 365, 368, 636, 648, 680, 680], "q = (1/2, 1/2, 0)": [-69, -59, -37, -17, 13, 16, 27, 61, 97, 138, 143, 149, 247, 256, 300, 302, 309, 369, 374, 399, 648, 655, 656, 680], "q = (0, 0, 1)": [-59, -59, -58, -51, -51, -36, 76, 76, 109, 146, 148, 148, 274, 274, 298, 319, 319, 340, 348, 403, 630, 630, 679, 702]}, "dispersion_cm-1": {"(ζ, 0, 0)": {"ζ = 0": [-78, -78, -55, -50, -37, -37, 0, 0, 0, 130, 130, 135, 256, 297, 297, 323, 323, 374, 378, 383, 630, 631, 631, 698], "ζ = 1/4*": [-78, -77, -66, -59, -42, -10, 51, 60, 81, 130, 137, 141, 240, 294, 304, 326, 328, 368, 377, 377, 629, 641, 643, 698], "ζ = 1/2*": [-80, -71, -70, -50, -26, 45, 55, 77, 109, 137, 145, 148, 228, 297, 310, 338, 339, 348, 360, 372, 633, 661, 666, 685], "ζ = 3/4*": [-69, -63, -58, -44, -37, -31, 74, 80, 106, 139, 147, 149, 252, 292, 309, 327, 327, 341, 342, 391, 631, 651, 679, 688], "ζ = 1": [-59, -59, -58, -51, -51, -36, 76, 76, 109, 146, 148, 148, 274, 274, 298, 319, 319, 340, 348, 403, 630, 630, 679, 702]}, "(ζ, ζ, 0)": {"ζ = 0": [-78, -78, -55, -50, -37, -37, 0, 0, 0, 130, 130, 135, 256, 297, 297, 323, 323, 374, 378, 383, 630, 631, 631, 698], "ζ = 1/8*": [-79, -76, -60, -53, -49, -28, 38, 44, 66, 131, 132, 138, 249, 290, 305, 314, 333, 365, 380, 384, 629, 635, 639, 698], "ζ = 1/6*": [-79, -74, -65, -51, -47, -21, 46, 52, 80, 132, 134, 140, 246, 284, 310, 311, 339, 358, 377, 388, 629, 637, 644, 698], "ζ = 1/4*": [-76, -75, -68, -42, -41, 11, 54, 63, 96, 137, 137, 144, 247, 270, 299, 324, 340, 349, 374, 394, 632, 642, 653, 695], "ζ = 3/8*": [-76, -59, -59, -34, -26, 19, 49, 68, 98, 139, 142, 148, 252, 269, 273, 318, 326, 358, 376, 398, 641, 647, 662, 685], "ζ = 1/2": [-69, -59, -37, -17, 13, 16, 27, 61, 97, 138, 143, 149, 247, 256, 300, 302, 309, 369, 374, 399, 648, 655, 656, 680]}, "(0, 0, ζ)": {"ζ = 0": [-78, -78, -55, -50, -37, -37, 0, 0, 0, 130, 130, 135, 256, 297, 297, 323, 323, 374, 378, 383, 630, 631, 631, 698], "ζ = 1/4*": [-75, -75, -51, -50, -45, -45, 37, 37, 44, 132, 132, 136, 261, 294, 294, 322, 322, 363, 379, 388, 631, 631, 637, 700], "ζ = 1/2*": [-67, -67, -54, -52, -52, -44, 59, 59, 82, 138, 138, 139, 273, 286, 286, 321, 321, 351, 369, 396, 630, 630, 653, 702], "ζ = 3/4*": [-60, -60, -57, -53, -53, -38, 72, 72, 103, 144, 145, 145, 278, 278, 289, 319, 319, 343, 356, 402, 630, 630, 670, 703], "ζ = 1": [-59, -59, -58, -51, -51, -36, 76, 76, 109, 146, 148, 148, 274, 274, 298, 319, 319, 340, 348, 403, 630, 630, 679, 702]}}, "density_of_states": {"bin_width_cm-1": 40, "percent_of_modes": [3, 9, 4, 12, 0, 1, 5, 8, 10, 8, 0, 0, 0, 0, 0, 4, 9, 4], "percent_imaginary": 22.3}, "mean_frequency_cm-1": null, "zero_point_energy_meV_per_atom": null, "vibrational_entropy_J_per_K_mol_atoms": null, "isochoric_heat_capacity_J_per_K_mol_atoms": null}, "structure": {"cell": {"a": 4.65, "c": 9.142}, "sites": [["Cu", "2a", 0, 0, 0], ["Cu", "4d", 0, 0.5, 0.25], ["Nb", "2b", 0, 0, 0.5], ["O", "8i", 0.2347, 0.2347, 0.3816]], "relaxed_in": "r²SCAN", "starting_structure": "a calculated one from the Open Quantum Materials Database"}, "ground_state": {"method": "r²SCAN", "program": "our DFT code", "energy_above_hull_meV_per_atom": 206, "magnetic_order": "none"}, "notes_on_the_results": {"notes": ["The imaginary modes weren't calculated again with more k-points, although too few can make one where the bands are steep.", "There are imaginary modes at 4 of the 4 wavevectors that were calculated. The lowest calculated mode is 78i cm⁻¹ at q = (1/2, 0, 1/2). It has 88% of its kinetic energy on Cu. Cu moves furthest. So the crystal, as calculated, would distort at 0 K, unless zero-point motion prevents it. Heat can make such a structure stable, which harmonic phonons can't show.", "The sums over the modes don't count as values, since they need every mode to be real. With every imaginary mode, which is 22.3% of all, taken as a real one of the same size, the sums over the zone give a mean frequency of 258 cm⁻¹, a zero-point energy of 47.9 meV per atom, and at 298 K an entropy of 32.5 and a heat capacity of 21.0 J/(K·mol of atoms). The lowest gap in the spectrum runs from 111 to 129 cm⁻¹.", "It's calculated as a metal, without LO–TO splitting, so if the real crystal has a gap, the top of each band of modes may be too low."]}, "run_times": {"this_property": ["Our DFT code, r²SCAN single point (8 atoms, 1,024 k-points): 28 s on 4 vCPUs (AMD EPYC).", "Our DFT code, r²SCAN single point, 34 runs: from 21 s (8 atoms, 1,024 k-points) to 66 s (16 atoms, 512 k-points) on 16 vCPUs (AMD EPYC), summing to 23 min.", "phonopy, phonon spectrum and thermal properties from given force constants (8 atoms): 2 s on 4 vCPUs (AMD EPYC).", "phonopy, phonon density of states from given force constants (8 atoms): 1 s on 4 vCPUs (AMD EPYC).", "phonopy, phonon dispersion from given force constants (8 atoms): 1 s on 4 vCPUs (AMD EPYC).", "Together these used 6.2 vCPU-hours."]}}